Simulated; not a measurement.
{"formula": "C12H12MnN10O2S2", "space_group": "P2_1/c", "property": "Bader charges", "method": {"name": "r²SCAN+rVV10, with Bader's analysis of the density", "program": "our DFT code", "known_error": "In our tests on over 100 crystals, our DFT code's and VASP's mean charges of an element differed by 0.01 e in the median, and by about 0.3 e at most, in perchlorates, where our DFT code's match a calculation with all the electrons."}, "notes": ["Sites are numbered by element in the order of the structure's list, and are given only where an element's atoms differ by 0.05 e or more.", "A Bader charge is not an oxidation state: in a salt it's usually smaller, and in an alloy it also counts how the atoms share the space.", "Our own script averages the atoms' charges, and gives any maximum of the density on a bond between two like atoms of a non-metal or metalloid to those atoms.", "The remaining notes are on the crystal's structure and ground state.", "Without a U, the gap in r²SCAN+rVV10 of a compound with moments on an open d shell can be several times too narrow.", "r²SCAN+rVV10 can choose the wrong magnetic order, or give one to a crystal that really has none."], "caution": "The crystal's structure or ground state is in some doubt; see the notes after the results.", "values": {"mean_charges_e": {"Mn": 1.58, "C": 0.71, "O": -1.26, "N": -1.15, "H": 0.3, "S": 0.16}, "charges_of_unlike_sites_e": {"C1": 1.08, "C2": 1.58, "C3": 0.43, "C4": 0.5, "C5": 0.06, "C6": 0.6, "N1": -1.32, "N2": -0.74, "N3": -0.94, "N4": -1.46, "N5": -1.3, "H1": 0.63, "H2": 0.17, "H3": 0.16, "H4": 0.62, "H5": 0.13, "H6": 0.12}, "mean_basin_volumes_Å3": {"Mn": 10.1, "C": 9.2, "O": 18.7, "N": 15.0, "H": 4.7, "S": 31.1}}, "structure": {"cell": {"a": 8.078, "b": 12.871, "c": 9.707, "beta": 121.21}, "sites": [["Mn", "2a", 0, 0, 0], ["C", "4e", 0.0973, 0.1457, 0.7821], ["C", "4e", 0.129, 0.5448, 0.8749], ["C", "4e", 0.1851, 0.6114, 0.1252], ["C", "4e", 0.3212, 0.6649, 0.5171], ["C", "4e", 0.3302, 0.5395, 0.1988], ["C", "4e", 0.3658, 0.0285, 0.6036], ["O", "4e", 0.2102, 0.1218, 0.148], ["N", "4e", 0.0116, 0.5664, 0.7186], ["N", "4e", 0.0601, 0.1766, 0.6382], ["N", "4e", 0.0845, 0.6118, 0.9626], ["N", "4e", 0.2354, 0.6004, 0.5412], ["N", "4e", 0.2673, 0.0268, 0.4438], ["H", "4e", 0.1586, 0.1923, 0.1352], ["H", "4e", 0.2119, 0.181, 0.8912], ["H", "4e", 0.1483, 0.6691, 0.1862], ["H", "4e", 0.2703, 0.1061, 0.2625], ["H", "4e", 0.419, 0.5368, 0.3286], ["H", "4e", 0.4807, 0.0855, 0.6619], ["S", "4e", 0.4372, 0.7528, 0.4805]], "relaxed_in": "r²SCAN+rVV10", "starting_structure": "a measured one from the Crystallography Open Database"}, "ground_state": {"method": "r²SCAN+rVV10", "program": "our DFT code", "energy_above_hull_meV_per_atom": 224, "magnetic_order": "antiferromagnetic", "kind_of_order_is_decided_in_this_method": false}, "notes_on_the_results": {"notes": ["The remaining notes are on the crystal's structure and ground state.", "Its volume ends 7% smaller and its cell's a ends 7% shorter than in the measured structure from which it began. The calculation leaves out thermal and zero-point expansion.", "The magnetic order is undecided, since the lowest states are too close to rank with confidence. The spins lie 8.1 Å or more apart and hardly couple, so they would be paramagnetic at all but the lowest temperatures."]}, "run_times": {"this_property": ["Our DFT code, r²SCAN+rVV10 single point with Bader charges (78 atoms, 48 k-points, spin-polarised): 4.0 min on 16 vCPUs (Intel Xeon)."]}}